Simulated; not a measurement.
{"series": "XPS lines: F in place of O, in a stack of amorphous HfO₂ and amorphous SiO₂ between TiN(001) electrodes with 1.7 more O per nm², by its depth", "what_changes": "its depth. The atom with the hole differs too, as each member says", "about": "These values are gathered from the members' own records, and the series may have further members that aren't given here. A pair of members is compared in the methods that have both. The methods disagree on it if two put it in opposite orders, each by more than any stated margin, and it's otherwise too close to tell if one is within that margin. Signs are counted likewise. A percentage is null where the mean size is within the margin. Agreement between methods doesn't show that they're right.", "quantities": [{"quantity": "the added atom's F 1s binding energy from the Fermi level, in eV", "methods_and_checks": ["XPS binding energies by ΔSCF in VASP 6.6.1, with plane waves to 420 eV and PAW potentials, in the meta-GGA r²SCAN, the meta-GGA LAK and the GGA PBEsol, each self-consistent. A binding energy is the total energy with one core electron taken from one atom, less the ground state's, with the atoms held. The valence electrons relax about the hole. The hole is spherical and has no spin, and the other core electrons are frozen, so there are no multiplets, spin–orbit splittings, satellites or widths. The structures were relaxed beforehand in our DFT code's r²SCAN. The runs have the one k-point (¼, ¼, 0), 0.2 eV of Gaussian smearing and no spin. The electron goes to the Fermi level, so the cell stays neutral. The hole's periodic images are removed by this study's own model of a Gaussian charge between grounded plates, with the oxide's calculated optical permittivity. The metal's electrons screen the hole, partly on its own atom, whose gain is counted in the bands within about 1 eV of the Fermi level. Holes are made only in the metal and within about 5.5 Å of it, since in so small a cell a further one and its images can pull the oxide's conduction band down to the Fermi level. The defect has the lowest form that a search found near its site, from starts that were built by rule or proposed by learned potentials. It's named as it was built, and its bonds show what it became. Only a few of the added and near atoms have a hole. Most near ones were picked for a bond to an added atom or for the largest change of their potential in our DFT code, so they aren't typical. The Fermi level sets its charge. Its own images are removed by that model too, with the static permittivity and a charge that is fitted to the far atoms' levels. Each binding energy is calculated as a difference from the same line in a gas, and put on an absolute scale by the measured F 1s at 694.23 eV in HF (as given in Huang, J. Chem. Theory Comput., 20, 7990, 2024). A shift uses no measured value. Against measurements, this study's HSE06 values (r²SCAN's at metals) were off on average by 0.32 eV (28.4%) in 55 shifts of atoms at interfaces or defects (with the right sign in 50 of the 51 of 0.3 eV or more), 0.33 eV (12.1%) in 16 shifts between layers (with the right sign in 16 of the 16 of 0.3 eV or more) and 0.42 eV (42% of a typical shift of 1 eV) in 38 lines counted from another element's or from a metal's Fermi level. Our marks are 25% with nine right signs in ten for each of the first two groups, and 0.5 eV for the third. By those, the first misses. Without GeO₂'s values, whose miss led us to change Ge's PAW file, the first group was 0.29 eV (26.6%) off, and the first misses. 49 more measured values have no calculated one. A measured peak's assignment to a bonding is itself often inferred, and some were measured on another shell, as Ga's and Ge's 3d. As a test of the frozen core, HSE06's shifts between gas molecules were set against all-electron ΔSCF in PySCF: F 1s was, on average over 9 shifts, 0.05 eV (3%) off, mostly too large. Each value is one atom's, in one small model, and atoms of one bonding differ by a few tenths of an eV in a glass. The core is frozen but for the hole."], "members": [{"member": "F in place of O (built at O181), 2.1 Å into the amorphous HfO₂ from the electrode's outer plane at interface 1: F312, added, with bonds to two Hf and one Ti", "r²SCAN": 687.11, "LAK": 687.32, "PBEsol": 686.85}, {"member": "F in place of O (built at O279), 2.1 Å into the amorphous SiO₂ from the electrode's outer plane at interface 2: F312, added, with bonds to one Si and one Ti", "r²SCAN": 687.58, "LAK": 687.78, "PBEsol": 687.34}], "agreement": {"margin": 0.1, "all methods": {"on_each_member's_sign": {"agree": 2, "disagree": 0}, "on_each_pair's_order": {"agree": 1, "disagree": 0}}, "LAK against r²SCAN": {"on_each_member's_sign": {"agree": 2, "disagree": 0}, "on_each_pair's_order": {"agree": 1, "disagree": 0}, "mean_difference": 0.205, "mean_absolute_difference_as_percent_of_the_mean_size": 0.0, "mean_absolute_difference_in_changes_between_members_as_percent_of_their_mean_size": 2.1}, "PBEsol against r²SCAN": {"on_each_member's_sign": {"agree": 2, "disagree": 0}, "on_each_pair's_order": {"agree": 1, "disagree": 0}, "mean_difference": -0.25, "mean_absolute_difference_as_percent_of_the_mean_size": 0.0, "mean_absolute_difference_in_changes_between_members_as_percent_of_their_mean_size": 4.3}}}, {"quantity": "the change that the defect makes in an atom's Ti 2p binding energy, in eV", "methods_and_checks": ["XPS binding energies by ΔSCF in VASP 6.6.1, with plane waves to 420 eV and PAW potentials, in the meta-GGA r²SCAN, the meta-GGA LAK and the GGA PBEsol, each self-consistent. A binding energy is the total energy with one core electron taken from one atom, less the ground state's, with the atoms held. The valence electrons relax about the hole. The hole is spherical and has no spin, and the other core electrons are frozen, so there are no multiplets, spin–orbit splittings, satellites or widths. The structures were relaxed beforehand in our DFT code's r²SCAN. The runs have the one k-point (¼, ¼, 0), 0.2 eV of Gaussian smearing and no spin. The electron goes to the Fermi level, so the cell stays neutral. The hole's periodic images are removed by this study's own model of a Gaussian charge between grounded plates, with the oxide's calculated optical permittivity. The metal's electrons screen the hole, partly on its own atom, whose gain is counted in the bands within about 1 eV of the Fermi level. Holes are made only in the metal and within about 5.5 Å of it, since in so small a cell a further one and its images can pull the oxide's conduction band down to the Fermi level. The defect has the lowest form that a search found near its site, from starts that were built by rule or proposed by learned potentials. It's named as it was built, and its bonds show what it became. Only a few of the added and near atoms have a hole. Most near ones were picked for a bond to an added atom or for the largest change of their potential in our DFT code, so they aren't typical. The Fermi level sets its charge. Its own images are removed by that model too, with the static permittivity and a charge that is fitted to the far atoms' levels. Each binding energy is calculated as a difference from the same line in a gas, and put on an absolute scale by the measured Ti 2p₃/₂ at 465.4 eV in TiCl₄ (as given in Kahk, Faraday Discuss., 236, 364, 2022). A shift uses no measured value. Against measurements, this study's HSE06 values (r²SCAN's at metals) were off on average by 0.32 eV (28.4%) in 55 shifts of atoms at interfaces or defects (with the right sign in 50 of the 51 of 0.3 eV or more), 0.33 eV (12.1%) in 16 shifts between layers (with the right sign in 16 of the 16 of 0.3 eV or more) and 0.42 eV (42% of a typical shift of 1 eV) in 38 lines counted from another element's or from a metal's Fermi level. Our marks are 25% with nine right signs in ten for each of the first two groups, and 0.5 eV for the third. By those, the first misses. Without GeO₂'s values, whose miss led us to change Ge's PAW file, the first group was 0.29 eV (26.6%) off, and the first misses. 49 more measured values have no calculated one. A measured peak's assignment to a bonding is itself often inferred, and some were measured on another shell, as Ga's and Ge's 3d. As a test of the frozen core, HSE06's shifts between gas molecules were set against all-electron ΔSCF in PySCF: Ti 2p was, in one shift, 0.29 eV (7%) too large. Each value is one atom's, in one small model, and atoms of one bonding differ by a few tenths of an eV in a glass. The core is frozen but for the hole."], "members": [{"member": "F in place of O (built at O181), 2.1 Å into the amorphous HfO₂ from the electrode's outer plane at interface 1: Ti110, bonded to the added F, with bonds to five N and one F", "r²SCAN": -0.27, "LAK": -0.29, "PBEsol": -0.23}, {"member": "F in place of O (built at O279), 2.1 Å into the amorphous SiO₂ from the electrode's outer plane at interface 2: Ti20, bonded to the added F, with bonds to five N and one F", "r²SCAN": -0.73, "LAK": -0.76, "PBEsol": -0.64}], "agreement": {"margin": 0.1, "all methods": {"on_each_member's_sign": {"agree": 2, "disagree": 0}, "on_each_pair's_order": {"agree": 1, "disagree": 0}}, "LAK against r²SCAN": {"on_each_member's_sign": {"agree": 2, "disagree": 0}, "on_each_pair's_order": {"agree": 1, "disagree": 0}, "mean_difference": -0.025, "mean_absolute_difference_as_percent_of_the_mean_size": 5.0, "mean_absolute_difference_in_changes_between_members_as_percent_of_their_mean_size": 2.2}, "PBEsol against r²SCAN": {"on_each_member's_sign": {"agree": 2, "disagree": 0}, "on_each_pair's_order": {"agree": 1, "disagree": 0}, "mean_difference": 0.065, "mean_absolute_difference_as_percent_of_the_mean_size": 13.0, "mean_absolute_difference_in_changes_between_members_as_percent_of_their_mean_size": 10.9}}}]}